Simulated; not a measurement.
{"formula": "ZnGeAs2", "space_group": "I-42d", "property": "relaxed structure and ground state", "method": {"name": "LDA", "program": "dft", "in_general": "The crystal is relaxed with density functional theory in a plane-wave PAW code, using LDA, the local density approximation, with spin. DFT starts from a learned potential's guess (PET-MAD or PET-OMat) where that lies near the starting structure, and from the starting structure too where the guess goes far. A few collinear magnetic orders are tried wherever a moment survives, and the relaxation keeps the starting symmetry unless such an order lowers it. All this is at 0 K, for perfectly ordered crystals, without zero-point energy, spin–orbit coupling, a Hubbard U or long-range dispersion forces.", "caveats": ["Its PAW files were made for PBE, and in tests two programs' LDA formation energies typically differed by 0.01 eV per atom, and by 0.02 in oxides."]}, "structure": {"cell": {"a": 5.596, "c": 11.085}, "sites": [["Zn", "4a", 0, 0, 0], ["Ge", "4b", 0, 0, 0.5], ["As", "8d", 0.2475, 0.25, 0.125]], "relaxed_in": "LDA", "starting_structure": "a measured one from the Crystallography Open Database", "before_relaxation": {"space_group": "I-42d", "cell": {"a": 5.67, "c": 11.15}, "sites": [["Zn", "4a", 0, 0, 0], ["Ge", "4b", 0, 0, 0.5], ["As", "8d", 0.264, 0.25, 0.125]]}}, "values": {"volume_Å3_per_atom": 21.69, "density_g_per_cm3": 5.51, "formation_energy_eV_per_atom": -0.133, "band_gap_eV": 0.21, "least_direct_gap_eV": 0.21, "magnetic_order": "none"}, "measured": ["Measured at an unlisted temperature: a = 5.670 Å and c = 11.150 Å (Pfister, Acta Crystallographica 11, 221, 1958; COD 2310650). The relaxed volume is 3.2% smaller. In the measured cell, the relaxed fractional coordinates put every atom within 0.10 Å of its measured place."], "notes_on_the_results": {"notes": ["Relaxed ZnGeAs₂: space group I-42d, 8 atoms in the primitive cell, 21.69 Å³ per atom, 5.51 g/cm³", "Neighbours: Zn has 4 As at 2.41 Å [ZnAs₄ tetrahedron]. Ge has 4 As at 2.42 Å [GeAs₄ tetrahedron]. As has 2 Zn at 2.41 Å and 2 Ge at 2.42 Å. The shortest Zn–Zn distance is 3.94 Å, Zn–Ge 3.94 Å and Ge–Ge 3.94 Å.", "Formation energy: −0.133 eV per atom, from hcp Zn (space group P6_3/mmc), Ge (space group Fd-3m) and grey As (space group R-3m).", "Magnetism: no moments survive from a start with parallel spins.", "Band gap (LDA): 0.21 eV, direct, at Γ."]}, "run_times": {"this_calculation": ["LDA single point, 5 runs (8 atoms): from 7 s (75 k-points, light settings) to 30 s (75 k-points, spin-polarised, light settings) on 4 vCPUs (Intel Xeon), summing to 77 s.", "LDA relaxation (8 atoms, 147 k-points, 4 steps): 44 s on 4 vCPUs (Intel Xeon).", "LDA single point with band energies, 3 runs (8 atoms, 147 k-points): from 12 s (bands at 3 k-points) to 36 s (bands at 90 k-points) on 4 vCPUs (Intel Xeon), summing to 60 s.", "Together these used 12 vCPU-minutes."]}}